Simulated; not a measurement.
{"formula": "MnPO4", "space_group": "P-1", "property": "band gap", "method": {"name": "HSE06, without phonons or spin–orbit coupling", "program": "dft", "known_error": "In our tests on 44 magnetic insulators of 3d metals, HSE06 missed the measured gap, mostly an edge of absorption, by 0.7 eV on average, and was usually too wide."}, "notes": ["Excitations within a partly filled d shell can absorb light far below this gap.", "Coordinates of k are in the reciprocal axes of the conventional cell.", "The remaining notes are on the crystal's structure and ground state.", "r²SCAN+U can choose the wrong magnetic order, or give one to a crystal that really has none."], "structure": {"cell": {"a": 5.018, "b": 5.111, "c": 6.147, "alpha": 79.04, "beta": 88.83, "gamma": 73.01}, "sites": [["Mn", "2i", 0.133, 0.2671, 0.2028], ["P", "2i", 0.2895, 0.1432, 0.715], ["O", "2i", 0.1225, 0.3483, 0.8686], ["O", "2i", 0.1963, 0.8851, 0.7489], ["O", "2i", 0.2468, 0.3115, 0.4784], ["O", "2i", 0.4005, 0.9249, 0.2124]], "relaxed_in": "r²SCAN+U (U = 1.7 eV on Mn)", "starting_structure": "a calculated one from the Alexandria database"}, "values": {"band_gap_eV": 3.07, "gap_type": "indirect", "valence_top_at": "zone-boundary point k = (0.5, 0.5, 0.5)", "conduction_bottom_at": "Γ", "least_direct_gap_eV": 3.3, "least_direct_gap_at": "zone-boundary point k = (0.5, 0.5, 0)", "sizes_of_the_largest_moments_within_atomic_spheres_μB": {"Mn": 3.27}}, "ground_state": {"method": "r²SCAN+U", "program": "dft", "energy_above_hull_meV_per_atom": 40, "band_gap_eV": 1.55, "magnetic_order": "antiferromagnetic"}, "notes_on_the_results": {"notes": ["The remaining notes are on the crystal's structure and ground state.", "The crystal lies 40 meV per atom above another structure of this formula, one built by analogy with a form of MnAsO₄, in space group P2_1/c."]}, "run_times": {"this_property": ["HSE06 single point with band energies (12 atoms, 48 k-points, bands at 5 k-points, spin-polarised): 42 s on 16 vCPUs (AMD EPYC)."]}}